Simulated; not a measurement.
{"formula": "YSc2Cu4Ge2Si2", "space_group": "Immm", "property": "relaxed structure and formation energy", "method": {"name": "r²SCAN", "program": "dft", "known_error": "On alloys and other crystals with few anions or none in our tests, it missed measured formation enthalpies by 0.05 eV per atom and volumes by 1.5% on average. Its competing phases and elements may have used any of our builds. Put on one zero, their energies agreed within 0.13 meV per atom in nine of ten, but about one magnetic run in fifty ended in another state."}, "notes": ["A learned potential took the relaxation's first steps, and DFT finished it. No distortion of lower symmetry was looked for, except any that an order of spins or orbitals brings, so the crystal may be unstable against one.", "The hull is built from a list of measured and predicted phases of these elements, in the same method. Most of those were relaxed by a learned potential and then loosely by DFT, which in a few left the potential's cell as it was.", "In our tests the cohesive energies of 22 transition metals missed by 0.4 eV per atom on average, and a compound carries its elements' errors in proportion.", "The states at the Fermi level are averaged over about 0.1 eV.", "Our list of phases has no other structure of this formula, so none was compared."], "values": {"formation_energy_eV_per_atom": -0.672, "energy_above_hull_meV_per_atom": 1, "cohesive_energy_eV_per_atom": 4.75, "band_gap_eV": 0.0, "states_at_fermi_level_per_eV_per_atom": 0.19, "unenhanced_sommerfeld_coefficient_mJ_per_K2_per_mol_of_atoms": 0.44, "density_g_per_cm3": 6.05, "volume_Å3_per_atom": 15.82, "magnetic_order": "none", "dimensions_of_bonding": 3, "is_polar": false, "nearest_neighbours_Å": {"Cu–Si": 2.43, "Ge–Ge": 2.46, "Sc–Si": 2.83, "Y–Ge": 2.86}, "neighbours": {"Y": "4 Ge at 2.86 Å, 2 Si at 2.94 Å and 8 Cu at 3.33 Å", "Sc": "2 Si at 2.83 Å, 4 Ge at 2.89 Å, 6 Cu (2 at 2.89 and 4 at 2.91 Å) and 1 Sc at 3.39 Å", "Cu": "3 Si (2 at 2.43 and 1 at 2.44 Å), 1 Ge at 2.49 Å, 3 Cu (1 at 2.53 and 2 at 2.88 Å), 3 Sc (1 at 2.89 and 2 at 2.91 Å) and 2 Y at 3.33 Å", "Ge": "1 Ge at 2.46 Å, 2 Cu at 2.49 Å, 2 Y at 2.86 Å and 4 Sc at 2.89 Å", "Si": "6 Cu (4 at 2.43 and 2 at 2.44 Å), 2 Sc at 2.83 Å and 1 Y at 2.94 Å"}, "shortest_distances_of_other_pairs_Å": {"Y–Sc": 3.7, "Ge–Si": 3.91, "Si–Si": 3.92, "Y–Y": 3.98}, "lowest_mixture_of_other_formulas": [{"formula": "ScCuGe", "space_group": "P-62m", "share_of_atoms": 0.545, "formation_energy_eV_per_atom": -0.706, "structure_is_from": "the Materials Project"}, {"formula": "YCu2Si2", "space_group": "I4/mmm", "share_of_atoms": 0.455, "formation_energy_eV_per_atom": -0.632, "structure_is_from": "the Materials Project"}], "energy_above_that_mixture_meV_per_atom": 1}, "structure": {"cell": {"a": 3.975, "b": 6.582, "c": 13.302}, "sites": [["Y", "2a", 0, 0, 0], ["Sc", "4j", 0.5, 0, 0.3725], ["Cu", "8l", 0, 0.3074, 0.3229], ["Ge", "4h", 0, 0.1869, 0.5], ["Si", "4i", 0, 0, 0.2209]], "relaxed_in": "r²SCAN", "before_relaxation": {"source": "a calculated one from the Open Quantum Materials Database", "space_group": "Immm", "cell": {"a": 3.995, "b": 6.618, "c": 13.376}, "sites": [["Y", "2a", 0, 0, 0], ["Sc", "4j", 0.5, 0, 0.3731], ["Cu", "8l", 0, 0.3074, 0.3236], ["Ge", "4h", 0, 0.1876, 0.5], ["Si", "4i", 0, 0, 0.2212]]}}, "notes_on_the_results": {"notes": ["The formation energy is relative to hcp Y (ferromagnetic in r²SCAN, unlike the real metal; the moments lower that metal by about 40 meV per Y atom), hcp Sc (ferromagnetic in r²SCAN, unlike the real metal; the moments lower that metal by about 40 meV per Sc atom), fcc Cu, diamond Ge and diamond Si.", "No lower state came from starting with parallel spins."]}, "run_times": {"relaxation_and_ground_state": ["The learned potential PET-MAD, first guess at the structure, which DFT may not use (11 atoms): 11 s on 4 vCPUs (AMD EPYC).", "r²SCAN single point, 5 runs (11 atoms): from 8 s (48 k-points, spin-polarised) to 20 s (540 k-points) on 4 vCPUs (AMD EPYC), summing to 68 s.", "r²SCAN relaxation (11 atoms, 240 k-points, 5 steps): 12 s on 16 vCPUs (AMD EPYC).", "r²SCAN single point with band energies (11 atoms, 240 k-points, bands at 210 k-points): 14 s on 16 vCPUs (AMD EPYC).", "Together these used 12 vCPU-minutes."]}}